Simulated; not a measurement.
{"formula": "MnAu3", "space_group": "Pmmn", "property": "magnetic moments under pressure", "method": {"name": "r²SCAN, from cells of slightly less and more volume with the shape and atoms relaxed, at 0 K", "program": "dft", "known_error": "In our tests of r²SCAN on three strongly magnetic metals, the net moment's fall with pressure was within 12% of the measured one in two of them, but three times too small in YFe₂, and in 29 crystals whose d ln m/d ln V was 1 or more, another meta-GGA found no magnetic order in half, and typically differed by a factor of two in the rest."}, "notes": ["The values leave out spin–orbit coupling.", "The remaining notes are on the crystal's structure and ground state.", "A non-collinear magnetic order, of which none was calculated, may be lower.", "r²SCAN can give a metal moments that are too large, or that the real one lacks, and can choose the wrong order."], "values": {"log_moment_slope_with_log_volume": 0.21, "hydrostatic_bulk_modulus_GPa": 136}, "structure": {"origin_choice": 2, "cell": {"a": 4.763, "b": 5.701, "c": 4.997}, "sites": [["Mn", "2a", 0.25, 0.25, 0.1601], ["Au", "2b", 0.25, 0.75, 0.1544], ["Au", "4e", 0.25, 0.0001, 0.6643]], "relaxed_in": "r²SCAN", "starting_structure": "a calculated one from the Open Quantum Materials Database"}, "ground_state": {"method": "r²SCAN", "program": "dft", "energy_above_hull_meV_per_atom": 9, "magnetic_order": "ferromagnetic"}, "notes_on_the_results": {"notes": ["With 2% less and more volume (steps of 0.02 in ln V), and the shape and atoms relaxed, in the same magnetic order, the pressure changes by +2.86 and −2.57 GPa, which is a bulk modulus of 136 GPa. Each 1% of volume changes a by 0.35%, b by 0.36% and c by 0.29%.", "The integral of the spin density's size, which is 1.20 μB per atom, changes by −0.43% when squeezed and by +0.41% when stretched, so d ln m/d ln V is 0.21. The net moment changes by −0.031 and +0.029 μB per formula unit."]}, "run_times": {"this_property": ["r²SCAN relaxation in a fixed cell, 8 runs (8 atoms, 672 k-points, spin-polarised): from 19 s (1 step) to 48 s (3 steps) on 16 vCPUs, summing to 3.6 min."]}}